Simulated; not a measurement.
{"formula": "LaMnRuGe2", "space_group": "I-4m2", "property": "magnetic ground state among collinear orders", "method": {"name": "r²SCAN", "program": "dft", "known_error": "On metals of V to Ni other than oxides and halides in our tests, it told rightly whether a magnet has a net moment or is an antiferromagnet in 82 of 96, made strong magnets' net moments 14% too large on average, and gave moments to 13 of 22 that have no magnetic order. Its competing phases and elements may have used one too. Put on one zero, their energies agreed within 0.13 meV per atom in nine of ten, but about one magnetic run in fifty ended in another state."}, "notes": ["The moments are spins alone, and a site's is that within a sphere whose radius is about 0.4 of its atom's shortest bond.", "The polarisation is averaged over about 0.1 eV.", "Moments that are too large can reverse the polarisation's sign, as they do in iron.", "In our tests r²SCAN made most magnetic metals' net moments too large, a few by over half. A weak moment can be several times too large, and even a large one may not be real."], "caution": "Some of these results are doubtful; see the notes after them.", "values": {"magnetic_order": "ferromagnetic", "kind_of_order_is_decided_in_this_method": true, "net_moment_μB_per_formula_unit": 2.81, "magnetisation_T": 0.35, "site_moments_μB": {"La": -0.09, "Mn": 3.37, "Ru": -0.22, "Ge": -0.07}, "spin_polarisation_at_fermi_level_percent": 36, "list_of_orders": [{"order": "parallel spins", "energy_meV_per_magnetic_atom": 0}, {"order": "spins opposed in none of the Mn–Mn pairs at 4.14 Å and half at 6.23 Å", "energy_meV_per_magnetic_atom": 11.1}, {"order": "spins opposed in none of the Mn–Mn pairs at 4.14 Å and all at 6.23 Å", "energy_meV_per_magnetic_atom": 34}, {"order": "spins opposed in half of the Mn–Mn pairs at 4.14 Å and half at 6.23 Å", "energy_meV_per_magnetic_atom": 84}, {"order": "spins opposed in all of the Mn–Mn pairs at 4.14 Å and half at 6.23 Å", "energy_meV_per_magnetic_atom": 208}]}, "structure": {"cell": {"a": 4.141, "c": 10.987}, "sites": [["La", "2a", 0, 0, 0], ["Mn", "2c", 0, 0.5, 0.25], ["Ru", "2d", 0, 0.5, 0.75], ["Ge", "4e", 0, 0, 0.3752]], "relaxed_in": "r²SCAN", "starting_structure": "a calculated one from the Open Quantum Materials Database"}, "ground_state": {"method": "r²SCAN", "program": "dft", "energy_above_hull_meV_per_atom": 17}, "notes_on_the_results": {"notes": ["By their coarse meshes of k-points, the list's energies can be several meV off.", "This is the lowest state found from five collinear starts. The list's distances and energies, per Mn, are from rougher runs with fewer k-points, on the structure relaxed from parallel spins. With the two compared states relaxed and with the full k-points, the best other state of short period (spins opposed in none of the pairs at 4.14 Å and all at 6.23 Å) lies 36 meV per Mn higher. An order that turns over less often, as with two layers up and two down, or unevenly, as with one spin in four, lies closer to parallel spins, at +13.7 meV per Mn with the full k-points, but isn't counted as the best other state."]}}